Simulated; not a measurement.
{"material": "P6/mmm YCu₅(0001) on Im-3m Ta(110)", "family": "joints between two conductors", "design": {"substrate": "Ta", "film": "YCu5", "fit": 1}, "method": "One abrupt interface between two stoichiometric slabs in vacuum, at 0 K, with the film strained to the substrate. Indices are on the axes of each space group's standard setting. Each crystal was relaxed beforehand in r²SCAN+rVV10 in VASP. The learned potential PET-MAD ranked its faces and endings, and with D3 chose the arrangement, and but for magnetic metals and some other magnets set the film's thinning and inner displacements and each slab's far face, which DFT holds as they are. r²SCAN+rVV10 in our DFT code (PAW, 480 eV, dipole correction) relaxed up to 6 Å on each side of the interface, and the same atoms of each slab alone, for up to three pairs of endings. The values are those of the pair with the highest work of separation less the cost of its two cuts, which is the potential's less what the bare slabs gain in DFT.", "check_against_measurements": {"summary": "The works were compared with published values for 30 pairs. The 6 pairs of solid elements, whose values rest on estimated surface energies, were 0.27 J/m² off (root mean square), but the 24 of a metal on a carbide, nitride or boride, mostly measured as liquid drops and then raised by 28% (the median by which the solid metals' calculated surface energies exceed their liquids' measured surface tensions), were 1.3 J/m² too high on average, and their differences hardly beat predicting none (1.15 against 1.26 J/m²). The work functions of 41 faces, nearly all of elements, were 0.31 eV off, and 0.11 eV too low on average. Works between other compounds, and the distance, are unchecked. About a fifth of the library was added after this comparison: most of its magnets, ordered alloys and semimetals, every crystal of over 24 atoms, and those with Pr, Nd or a noble gas.", "properties": {"work of separation": {"bar": "missed, with an error in a change of 1.18 J/m², against a bar of 0.45 and 1.44 for predicting no change", "least_change_taken_as_resolved": "1.45 J/m²"}, "contact potential": {"bar": "missed, with an error in a change of 0.41 eV, against a bar of 0.30 and 0.82 for predicting no change", "least_change_taken_as_resolved": "0.45 eV"}}}, "warnings": ["Nothing tests how far the two crystals would react in time, or whether this interface could be grown. Other faces, endings or oxygen contents can give very different values."], "substrate": {"formula": "Ta", "space_group": "Im-3m", "lattice_lengths_A": [3.294, 3.294, 3.294], "face": "(110)", "cells_in_the_ending": 1, "outer_planes_before_relaxing": "Ta, Ta at 2.3 Å", "bare_work_function_eV": 4.97}, "film": {"formula": "YCu5", "space_group": "P6/mmm", "lattice_lengths_A": [4.995, 4.995, 4.01], "face": "(0001)", "cells_in_the_ending": 1, "outer_planes_before_relaxing": "Cu₃, YCu₂ at 2.0 Å", "on_the_relaxed_bare_face": "each element's outermost atom lies at a depth of 0.0 Å for Cu and 1.9 Å for Y", "note": "The lattice lengths are the unstrained crystal's, and the bare levels the strained film's.", "bare_work_function_eV": 4.62}, "fit": "4 cells of YCu₅(0001) on 11 of Ta(110), with [1-100] along [1-15], in 84.4 Å² and 127 atoms; the film is strained by +2.1% and −4.3% in the plane and +1.2% along its normal", "values": {"work_of_separation_J_per_m2": 3.84, "shortest_distance_across_A": 2.5, "contact_potential_eV": -0.35}, "standard_errors": {"work_of_separation_J_per_m2": 0.09, "contact_potential_eV": 0.26, "shortest_distance_across_A": 0.01}, "definitions": {"work_of_separation_J_per_m2": "The energy to part the interface into two relaxed slabs, with the film still strained.", "shortest_distance_across_A": "The shortest distance between an atom of the substrate and one of the film.", "contact_potential_eV": "The film's work function less the substrate's, on the bare faces that join.", "standard_errors": "Rough allowances for tied endings, a field in a slab, charge in r²SCAN's bands or a semimetal's gap on the k-mesh. They aren't statistical, and leave out the method's own error."}, "search": ["the learned potential PET-MAD, with D3's dispersion, relaxed 32 placings of 2 pairs of endings, and has a work of separation of 4.05 J/m² for this one", "YCu₅ ends, before relaxing and in one cell of its face, in Cu₃, YCu₂ at 2.0 Å"], "other_endings": ["in the same DFT with YCu₅ ending in YCu₂, Cu₃ at 2.0 Å, which ranks 0.16 J/m² behind: contact potential −0.86 eV and work of separation 3.67 J/m², with a bare work function of 4.10 eV for YCu₅ and Cu–Ta nearest across (its joined cell's furthest atom, of Cu, moved 0.78 Å)", "another pair of endings ties with the first, in this ranking or in the potential's alone, so its values could have come first"], "bonding": "shortest distance across 2.50 Å (Cu–Ta, the film's atom first); contacts within 1.17 times their covalent radii and 0.7 Å of both atoms' shortest: Cu–Ta 39.1 per nm² at 2.50–3.35 Å", "structure": {"cell_A": [[-2.853, -8.069, 0.0], [9.509, -2.69, 0.0], [0.0, 0.0, 34.56]], "symbols": "Ta Ta Ta Ta Ta Ta Ta Ta Ta Ta Ta Ta Ta Ta Ta Ta Ta Ta Ta Ta Ta Ta Ta Ta Ta Ta Ta Ta Ta Ta Ta Ta Ta Ta Ta Ta Ta Ta Ta Ta Ta Ta Ta Ta Ta Ta Ta Ta Ta Ta Ta Ta Ta Ta Ta Y Cu Cu Cu Cu Cu Y Cu Cu Cu Cu Cu Y Cu Cu Cu Cu Cu Y Cu Cu Cu Cu Cu Y Cu Cu Cu Cu Cu Y Cu Cu Cu Cu Cu Y Cu Cu Cu Cu Cu Y Cu Cu Cu Cu Cu Y Cu Cu Cu Cu Cu Y Cu Cu Cu Cu Cu Y Cu Cu Cu Cu Cu Y Cu Cu Cu Cu Cu", "substrate_atoms": 55, "positions_from_the_learned_potential_A": [[0.0, -8.07, 6.54], [0.95, -6.72, 8.75], [0.0, -8.07, 11.11], [0.95, -6.73, 13.48], [-0.09, -8.14, 15.79], [-0.95, -5.38, 6.54], [0.0, -4.04, 8.75], [-0.95, -5.38, 11.11], [-0.0, -4.05, 13.43], [-0.85, -5.4, 15.67], [2.85, -8.07, 6.54], [3.8, -6.72, 8.75], [2.85, -8.07, 11.11], [3.82, -6.72, 13.45], [2.75, -8.06, 15.66], [1.9, -5.38, 6.54], [2.85, -4.04, 8.75], [1.9, -5.38, 11.11], [2.85, -4.05, 13.45], [1.99, -5.33, 15.79], [0.95, -2.69, 6.54], [1.9, -1.35, 8.75], [0.95, -2.69, 11.11], [1.91, -1.33, 13.45], [0.94, -2.74, 15.66], [0.0, -0.0, 6.54], [-1.9, -6.72, 8.75], [0.0, -0.0, 11.11], [-1.91, -6.73, 13.46], [0.01, -0.02, 15.73], [5.71, -8.07, 6.54], [6.66, -6.72, 8.75], [5.71, -8.07, 11.11], [6.66, -6.71, 13.49], [5.7, -8.06, 15.75], [4.76, -5.38, 6.54], [5.71, -4.04, 8.75], [4.75, -5.38, 11.11], [5.72, -4.01, 13.49], [4.74, -5.36, 15.72], [3.8, -2.69, 6.54], [4.75, -1.35, 8.75], [3.8, -2.69, 11.11], [1.9, -9.41, 13.42], [3.83, -2.65, 15.66], [7.61, -5.38, 6.54], [8.56, -4.04, 8.75], [7.61, -5.38, 11.11], [8.55, -4.06, 13.49], [7.57, -5.44, 15.83], [6.66, -2.69, 6.54], [4.75, -9.41, 8.75], [6.66, -2.69, 11.11], [4.75, -9.43, 13.49], [6.7, -2.63, 15.85], [7.62, -6.44, 27.85], [6.61, -9.12, 28.02], [0.08, -5.77, 28.02], [0.97, -6.77, 25.98], [6.2, -10.47, 25.98], [-1.4, -6.1, 25.99], [7.63, -6.44, 23.95], [6.65, -9.12, 23.96], [0.05, -5.77, 23.96], [0.97, -6.77, 21.91], [6.2, -10.49, 22.01], [-1.38, -6.1, 21.97], [7.66, -6.49, 19.84], [6.74, -9.23, 20.06], [0.02, -5.82, 19.87], [0.98, -6.76, 17.78], [5.88, -10.4, 18.07], [-1.55, -6.38, 17.88], [2.87, -5.09, 27.85], [1.86, -7.78, 28.02], [4.84, -7.12, 28.02], [5.73, -8.12, 25.98], [1.45, -9.13, 25.98], [3.35, -7.45, 25.99], [2.87, -5.09, 23.95], [1.9, -7.78, 23.96], [4.8, -7.12, 23.96], [5.73, -8.12, 21.97], [1.43, -9.11, 21.91], [3.32, -7.44, 21.97], [2.8, -5.03, 19.61], [1.91, -7.73, 19.87], [4.73, -7.0, 20.06], [5.74, -8.13, 18.24], [1.62, -9.18, 17.8], [3.5, -7.21, 17.89], [-0.93, -8.46, 27.85], [0.91, -3.07, 28.02], [3.89, -2.41, 28.02], [4.78, -3.41, 25.98], [0.5, -4.42, 25.98], [2.4, -2.74, 25.99], [-0.93, -8.46, 23.95], [0.95, -3.07, 23.96], [3.85, -2.41, 23.96], [4.77, -3.39, 21.96], [0.51, -4.43, 21.91], [2.4, -2.74, 21.9], [-0.86, -8.53, 19.61], [0.9, -3.05, 19.9], [3.9, -2.43, 19.9], [4.81, -3.54, 17.89], [0.32, -4.34, 17.81], [2.4, -2.74, 17.87], [3.82, -9.8, 27.85], [5.66, -4.41, 28.02], [8.64, -3.76, 28.02], [0.02, -2.07, 25.98], [5.25, -5.76, 25.98], [7.15, -4.08, 25.99], [3.82, -9.8, 23.95], [5.7, -4.42, 23.96], [8.6, -3.75, 23.96], [0.03, -2.09, 21.97], [5.25, -5.75, 22.01], [7.15, -4.09, 21.97], [3.8, -9.74, 19.85], [5.67, -4.43, 20.02], [8.62, -3.74, 20.03], [-0.03, -1.93, 17.9], [5.57, -5.85, 18.04], [7.14, -4.07, 18.08]], "relaxed_positions_A": [[0.0, -8.07, 6.54], [0.95, -6.72, 8.75], [0.0, -8.07, 11.11], [0.95, -6.73, 13.43], [-0.1, -8.12, 15.78], [-0.95, -5.38, 6.54], [0.0, -4.04, 8.75], [-0.95, -5.38, 11.11], [-0.01, -4.05, 13.38], [-0.84, -5.41, 15.69], [2.85, -8.07, 6.54], [3.8, -6.72, 8.75], [2.85, -8.07, 11.11], [3.81, -6.72, 13.42], [2.74, -8.05, 15.68], [1.9, -5.38, 6.54], [2.85, -4.04, 8.75], [1.9, -5.38, 11.11], [2.86, -4.04, 13.4], [2.0, -5.35, 15.77], [0.95, -2.69, 6.54], [1.9, -1.35, 8.75], [0.95, -2.69, 11.11], [1.89, -1.35, 13.4], [0.94, -2.76, 15.67], [0.0, -0.0, 6.54], [-1.9, -6.72, 8.75], [0.0, 0.0, 11.11], [-1.91, -6.73, 13.42], [-0.01, -0.05, 15.72], [5.71, -8.07, 6.54], [6.66, -6.72, 8.75], [5.71, -8.07, 11.11], [6.65, -6.72, 13.45], [5.7, -8.06, 15.77], [4.76, -5.38, 6.54], [5.71, -4.04, 8.75], [4.75, -5.38, 11.11], [5.73, -4.01, 13.45], [4.77, -5.33, 15.71], [3.8, -2.69, 6.54], [4.75, -1.35, 8.75], [3.8, -2.69, 11.11], [1.91, -9.4, 13.38], [3.82, -2.64, 15.67], [7.61, -5.38, 6.54], [8.56, -4.04, 8.75], [7.61, -5.38, 11.11], [8.54, -4.06, 13.45], [7.59, -5.46, 15.84], [6.66, -2.69, 6.54], [4.75, -9.41, 8.75], [6.66, -2.69, 11.11], [4.76, -9.41, 13.46], [6.68, -2.61, 15.85], [7.62, -6.43, 27.92], [6.61, -9.12, 28.08], [0.08, -5.77, 28.09], [0.97, -6.77, 26.05], [6.2, -10.47, 26.05], [-1.4, -6.1, 26.06], [7.63, -6.43, 24.02], [6.65, -9.12, 24.03], [0.05, -5.77, 24.03], [0.97, -6.77, 21.97], [6.2, -10.48, 22.06], [-1.38, -6.1, 22.02], [7.65, -6.47, 19.89], [6.73, -9.21, 20.11], [0.03, -5.81, 19.91], [0.98, -6.76, 17.81], [5.93, -10.4, 18.09], [-1.53, -6.36, 17.92], [2.87, -5.09, 27.92], [1.86, -7.77, 28.08], [4.84, -7.11, 28.09], [5.73, -8.11, 26.05], [1.45, -9.12, 26.05], [3.35, -7.44, 26.06], [2.87, -5.09, 24.02], [1.9, -7.77, 24.03], [4.8, -7.11, 24.03], [5.73, -8.11, 22.03], [1.44, -9.11, 21.97], [3.33, -7.44, 22.02], [2.83, -5.03, 19.72], [1.91, -7.73, 19.91], [4.74, -7.02, 20.1], [5.74, -8.12, 18.27], [1.59, -9.17, 17.84], [3.49, -7.21, 17.93], [-0.93, -8.45, 27.92], [0.91, -3.06, 28.08], [3.89, -2.41, 28.09], [4.78, -3.41, 26.05], [0.5, -4.42, 26.05], [2.4, -2.73, 26.06], [-0.93, -8.45, 24.02], [0.95, -3.07, 24.03], [3.85, -2.4, 24.03], [4.77, -3.39, 22.02], [0.51, -4.43, 21.97], [2.4, -2.73, 21.95], [-0.89, -8.51, 19.73], [0.9, -3.06, 19.95], [3.89, -2.41, 19.95], [4.81, -3.51, 17.92], [0.35, -4.35, 17.84], [2.39, -2.73, 17.91], [3.82, -9.8, 27.92], [5.66, -4.41, 28.08], [8.64, -3.75, 28.09], [0.02, -2.06, 26.05], [5.25, -5.76, 26.05], [7.15, -4.08, 26.06], [3.82, -9.8, 24.02], [5.7, -4.41, 24.03], [8.61, -3.75, 24.03], [0.03, -2.08, 22.02], [5.26, -5.75, 22.05], [7.15, -4.08, 22.03], [3.8, -9.75, 19.9], [5.7, -4.41, 20.05], [8.6, -3.75, 20.06], [-0.03, -1.95, 17.93], [5.53, -5.84, 18.06], [7.14, -4.07, 18.08]], "largest_force_eV_per_A": 0.04}, "run_times": ["structure search with the learned potential PET-MAD and D3 (127 atoms): 198 s on 16 vCPUs (AMD EPYC).", "r²SCAN+rVV10 relaxation of a slab in our DFT code, 5 runs (55 to 127 atoms): 62 to 276 s each on 16 vCPUs (AMD EPYC, Intel Xeon).", "r²SCAN+rVV10 single point of a slab in our DFT code, 5 runs (55 to 127 atoms): 75 to 512 s each on 16 vCPUs (AMD EPYC)."]}